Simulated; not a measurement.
{"formula": "CsMnF3", "space_group": "P6_3/mmc", "property": "magnetic ground state among collinear orders", "method": {"name": "r²SCAN+U (U = 1.7 eV on Mn)", "program": "dft", "known_error": "On oxides and halides with a U in our tests, it told rightly whether a magnet has a net moment or is an antiferromagnet in 158 of 184, missed measured ordered moments by 0.3 μB on average, and gave an order to 10 of 11 that really have none. Its competing phases and elements may have used any of our builds. Put on one zero, their energies agreed within 0.13 meV per atom in nine of ten, but about one magnetic run in fifty ended in another state."}, "notes": ["The moments are spins alone, and a site's is that within a sphere whose radius is about 0.4 of its atom's shortest bond.", "A label such as Mn1 counts that element's sites, in the structure's order.", "In our tests on five chlorides and bromides, the gap in r²SCAN with a U was up to 1.5 eV too narrow. We have tested no fluoride, whose gap may be several eV too narrow."], "caution": "Some of these results are doubtful; see the notes after them.", "values": {"magnetic_order": "antiferromagnetic", "kind_of_order_is_decided_in_this_method": true, "net_moment_μB_per_formula_unit": 0.0, "site_moments_μB": {"Mn1": [4.29, -4.29], "Mn2": [4.25, -4.25]}, "list_of_orders": [{"order": "the ground state's order (spins opposed in all of the Mn2–Mn2 pairs at 2.98 Å, all of the Mn1–Mn2 pairs at 4.27 Å and none at 6.38 Å)", "energy_meV_per_magnetic_atom": -17.6}, {"order": "spins opposed in none of the Mn2–Mn2 pairs at 2.98 Å, all of the Mn1–Mn2 pairs at 4.27 Å and all at 6.38 Å", "energy_meV_per_magnetic_atom": -16.1}, {"order": "spins opposed in half of the Mn2–Mn2 pairs at 2.98 Å, 3/4 of the Mn1–Mn2 pairs at 4.27 Å and 3/4 at 6.38 Å", "energy_meV_per_magnetic_atom": -12.9}, {"order": "parallel spins", "energy_meV_per_magnetic_atom": 0}]}, "structure": {"cell": {"a": 6.235, "c": 15.131}, "sites": [["Cs", "2b", 0, 0, 0.25], ["Cs", "4f", "1/3", "2/3", 0.0975], ["Mn", "2a", 0, 0, 0], ["Mn", "4f", "1/3", "2/3", 0.6515], ["F", "6h", 0.5222, 0.0444, 0.25], ["F", "12k", 0.1654, 0.3308, 0.5791]], "relaxed_in": "r²SCAN+U (U = 1.7 eV on Mn)", "starting_structure": "a calculated one from the Materials Project"}, "measured": ["The measured magnetic order is antiferromagnetic, at low temperature (quoted by Higuchi and Kuwata-Gonokami, Nature Communications, 2016).", "A real order can be non-collinear, or repeat over a longer distance than any of the few arrangements that are calculated."], "ground_state": {"method": "r²SCAN+U", "program": "dft", "energy_above_hull_meV_per_atom": 0}, "notes_on_the_results": {"notes": ["By their coarse meshes of k-points, the list's energies can be several meV off.", "Spins are opposed in all of the Mn2–Mn2 pairs at 2.98 Å and in all of the Mn1–Mn2 pairs at 4.27 Å. The spins form alternating (001) layers, 2.3 to 3.0 Å apart. The pairs that F bridges at over 140° are Mn–F–Mn at 4.27 Å (177°), all opposed.", "This is the lowest state found from 16 collinear starts. The list's distances and energies, per Mn, are from rougher runs with fewer k-points, on the structure relaxed from parallel spins. With the full k-points, and relaxed only where that promised a gain, this state lies 17.6 meV per Mn below parallel spins. Relaxing this order promised next to no gain, so its structure is the one to which the parallel start relaxed. The list leaves out further states, from −12.9 up."]}}